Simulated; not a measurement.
{"material": "amorphous SiO₂/largely crystalline HfO₂ with an oxide layer of 50% Ga and 50% Li", "family": "dipole layers between amorphous silica and largely crystalline hafnia", "design": {"dopant": "Li", "codopant": "Ga", "share": 50}, "added_cations_1e14_per_cm2": {"Ga": 3.63, "Li": 3.63}, "method": "Learned potentials made this structure. NEP89 quenched the two films, and PET-MAD relaxed them, and then, with every mass set to 25 u, melted the middle of the stack at 5000 K, held it at 3200 K for 4.5 ps, cooled it to 1400 K in 9 ps and then to 100 K, and relaxed it. r²SCAN at 500 eV (PAW, Γ point, dipole correction) then relaxed it for up to 12 steps, towards 0.12 eV/Å. Atoms tagged 0 stayed where the potentials put them, and those tagged 2 moved as one body. The undoped stacks' and crystalline oxides' values were calculated beforehand in the DFT code, with the same PAW files. A threshold shift is the vacuum step of a blank, which is the same stack with a layer of HfO₂, less this stack's.", "check_against_measurements": "This method missed its check: for six elements, differences between mean shifts were 0.32 V off, where 0.25 was allowed and predicting no change gives 0.44. That supports a large change's direction, and not its size. The other quantities are unchecked. No measured shift was compared for Ga. No measured shift was compared for Li.", "limits": "There is no silicon channel, gate metal or fixed charge, and the layer was put at the interface by hand. The potentials have no explicit long-range electrostatics. PET-MAD's energies favour large dipoles more than r²SCAN's do, so it probably exaggerates differences between layers. The slab's free faces can set its gap. The melt's height is fixed by an assumed volume for each oxide, which the added thickness mostly repeats.", "note": "This is one small glass. Its step scatters from glass to glass by 0.6 to 1.2 V, depending on the layer, so only the mean of many is a prediction. A state's shares are as the DFT code divides it among the atoms, and another division would give other shares.", "zero_of_the_shifts": "The blank only adds HfO₂ to HfO₂, which should shift nothing, yet its vacuum step lies 0.26 ± 0.05 V from that of the stack with no layer, for an unknown cause. So the zero of these shifts is unsure by about that much, and those from the blank were mostly more negative than the measured ones.", "threshold_shift_of_all_cells_V": {"mean": -0.603, "standard_error": 0.082, "cells": 127, "mean_from_the_stack_with_no_layer": -0.336}, "r2SCAN": {"vacuum_step_hafnia_less_silica_eV": -1.279, "slab_gap_eV": 4.53, "highest_filled_state_shares": {"O": 0.95, "Si": 0.0, "Hf": 0.04, "Ga": 0.01, "Li": 0.0}, "lowest_empty_state_shares": {"O": 0.42, "Si": 0.0, "Hf": 0.52, "Ga": 0.05, "Li": 0.0}, "threshold_shift_V": -0.551, "largest_force_left_eV_per_angstrom": 0.115, "dopants": {"Ga": {"effective_coordination_number": 4.15, "oxygen_bond_angstrom": 1.868, "share_of_its_oxygens_on_Si": 0.5, "share_of_its_oxygens_on_Hf": 0.56}, "Li": {"effective_coordination_number": 3.68, "oxygen_bond_angstrom": 1.956, "share_of_its_oxygens_on_Si": 0.75, "share_of_its_oxygens_on_Hf": 0.5}}, "Si_O_Si_bridges": 39, "oxygens_on_one_Si": 18, "O_O_bonds": 0}, "structure_from_the_learned_potentials": {"cell_angstrom": [10.5, 10.5, 28.0], "elements": "O O Si O O Si O O O O Si Si O Si O O Si Si Si O Si O O O Si Si O O O O Si Si O O O O Si O O O O O Si O Si Si O Si O O O O Si O O O O O O O O Si O Si Si Si O O Si O O O O O Hf O O O O O O Hf Hf Hf Hf O Hf Hf O O O O O O O Hf O Hf O O O O O O Hf O Hf Hf O O Hf O Hf O O O O O Hf Hf Hf O O Hf O O O Hf O O O Hf Hf O O Hf O O O O Hf Hf O O O Ga Li O O Ga Li Li Ga Li O O O O O Ga", "tags": "1001110011011110011100101001010001101000000101000011000101100111111101012112212121111221111122222121122112221122212211111111222211122122121122221111111111111111", "positions_angstrom": [[0.729, 8.004, 10.425], [4.109, 6.675, 7.477], [1.584, 4.051, 8.0], [7.306, 6.771, 13.752], [6.528, 3.366, 10.653], [0.805, 7.022, 11.733], [2.352, 7.379, 5.723], [8.678, 5.124, 7.617], [3.645, 2.104, 10.011], [8.92, 3.65, 9.723], [1.629, 8.667, 6.444], [2.383, 7.608, 15.631], [9.794, 10.126, 12.066], [1.032, 9.225, 9.401], [6.342, 0.771, 16.952], [1.655, 8.47, 8.07], [7.398, 9.168, 8.533], [0.442, 9.597, 13.169], [9.086, 10.433, 10.632], [2.338, 6.56, 11.827], [3.836, 0.393, 6.302], [2.869, 3.189, 7.532], [2.336, 3.167, 11.968], [0.127, 3.354, 7.836], [2.088, 3.22, 13.568], [7.943, 5.652, 6.253], [7.91, 9.407, 5.433], [10.193, 10.183, 9.444], [6.96, 10.434, 7.613], [0.287, 7.958, 13.012], [5.672, 6.67, 7.896], [6.789, 10.482, 5.992], [5.194, 10.15, 5.752], [2.136, 10.365, 9.685], [1.979, 9.922, 12.684], [5.534, 3.272, 6.658], [6.019, 6.744, 12.748], [0.074, 8.82, 5.956], [6.182, 8.06, 8.592], [6.534, 6.389, 6.565], [7.602, 4.289, 5.38], [2.514, 9.981, 6.05], [3.943, 3.288, 6.302], [4.49, 10.274, 10.615], [9.007, 8.393, 6.159], [4.227, 1.3, 14.375], [3.984, 0.674, 7.907], [2.973, 6.073, 6.471], [8.116, 2.613, 7.283], [3.692, 1.853, 5.548], [2.859, 4.496, 14.16], [1.864, 4.154, 9.602], [9.042, 3.619, 8.131], [3.614, 4.779, 5.648], [7.008, 1.477, 5.348], [6.419, 6.005, 11.329], [8.846, 6.849, 5.606], [0.102, 10.027, 14.696], [10.285, 5.78, 11.864], [8.65, 8.45, 7.757], [5.913, 5.393, 8.864], [3.585, 0.534, 9.507], [8.369, 1.392, 10.794], [8.129, 2.994, 10.963], [2.997, 3.5, 10.55], [5.795, 4.845, 10.396], [5.332, 8.187, 12.503], [4.24, 4.528, 10.72], [7.038, 2.917, 6.117], [7.829, 9.53, 10.058], [1.665, 5.462, 7.222], [4.657, 1.121, 12.812], [0.368, 6.093, 22.646], [0.672, 4.046, 17.162], [2.371, 4.341, 18.521], [8.008, 7.834, 20.637], [5.287, 0.839, 20.832], [3.89, 4.321, 17.145], [8.052, 2.582, 22.592], [3.642, 7.493, 16.77], [0.362, 2.593, 22.651], [5.222, 9.647, 17.227], [2.432, 7.916, 18.562], [10.347, 5.892, 16.812], [5.107, 6.101, 17.326], [0.36, 9.596, 22.652], [6.76, 4.333, 22.219], [7.868, 7.849, 18.444], [9.119, 9.598, 18.855], [4.333, 10.208, 14.761], [6.07, 5.039, 15.903], [6.593, 6.004, 18.673], [8.008, 4.331, 20.634], [8.052, 9.579, 22.598], [5.287, 4.338, 20.829], [1.51, 7.844, 22.223], [0.037, 0.841, 20.835], [2.456, 0.833, 18.558], [2.758, 7.85, 20.636], [3.896, 2.54, 18.991], [9.167, 0.959, 17.047], [8.008, 0.83, 20.639], [5.287, 7.842, 20.831], [9.122, 2.664, 18.971], [5.006, 2.48, 17.219], [0.035, 7.843, 20.836], [4.172, 2.589, 21.118], [6.758, 7.834, 22.222], [6.637, 2.81, 18.368], [1.339, 6.222, 18.313], [1.508, 0.843, 22.226], [8.057, 6.078, 22.592], [9.423, 2.588, 21.121], [8.541, 4.85, 16.774], [5.611, 2.587, 22.646], [2.803, 9.595, 22.597], [3.844, 0.809, 17.109], [1.409, 2.543, 18.984], [7.866, 4.421, 18.588], [10.402, 9.751, 17.064], [3.994, 9.657, 12.632], [1.118, 1.004, 16.963], [9.354, 7.848, 16.943], [7.753, 0.856, 18.459], [2.759, 4.342, 20.633], [2.808, 6.094, 22.587], [2.806, 2.597, 22.595], [9.425, 6.088, 21.12], [3.077, 7.783, 14.202], [6.263, 7.851, 16.954], [3.918, 9.45, 18.859], [9.421, 9.59, 21.124], [6.757, 0.834, 22.224], [6.635, 9.576, 18.721], [5.615, 6.087, 22.643], [4.175, 6.09, 21.115], [9.174, 6.098, 18.963], [0.037, 4.338, 20.835], [3.825, 6.161, 19.009], [1.251, 9.603, 18.768], [1.513, 4.341, 22.221], [4.171, 9.591, 21.122], [5.61, 9.587, 22.65], [2.758, 0.848, 20.64], [2.652, 1.867, 14.327], [10.497, 2.378, 17.69], [9.16, 7.098, 13.462], [0.504, 3.202, 13.826], [5.027, 2.453, 15.165], [3.182, 6.104, 13.332], [4.772, 4.291, 14.658], [5.324, 1.627, 11.165], [9.896, 4.48, 13.12], [1.013, 1.168, 15.04], [4.956, 5.733, 13.418], [8.493, 3.565, 12.401], [1.645, 8.715, 16.557], [1.36, 6.378, 15.572], [9.425, 5.532, 14.614], [7.648, 5.521, 15.137]]}, "structure_after_r2SCAN": {"cell_angstrom": [10.5, 10.5, 28.0], "elements": "O O Si O O Si O O O O Si Si O Si O O Si Si Si O Si O O O Si Si O O O O Si Si O O O O Si O O O O O Si O Si Si O Si O O O O Si O O O O O O O O Si O Si Si Si O O Si O O O O O Hf O O O O O O Hf Hf Hf Hf O Hf Hf O O O O O O O Hf O Hf O O O O O O Hf O Hf Hf O O Hf O Hf O O O O O Hf Hf Hf O O Hf O O O Hf O O O Hf Hf O O Hf O O O O Hf Hf O O O Ga Li O O Ga Li Li Ga Li O O O O O Ga", "tags": "1001110011011110011100101001010001101000000101000011000101100111111101012112212121111221111122222121122112221122212211111111222211122122121122221111111111111111", "positions_angstrom": [[0.65, 8.157, 10.347], [4.109, 6.675, 7.477], [1.584, 4.051, 8.0], [7.388, 6.908, 13.632], [6.535, 3.443, 10.678], [0.838, 7.181, 11.623], [2.352, 7.379, 5.723], [8.678, 5.124, 7.617], [3.7, 2.155, 9.953], [8.931, 3.686, 9.718], [1.629, 8.667, 6.444], [2.537, 8.011, 15.322], [9.816, 10.26, 11.933], [0.981, 9.343, 9.307], [6.481, 1.194, 16.599], [1.655, 8.47, 8.07], [7.398, 9.168, 8.533], [0.488, 9.779, 13.003], [9.058, 10.526, 10.533], [2.384, 6.76, 11.686], [3.836, 0.393, 6.302], [2.869, 3.189, 7.532], [2.292, 3.145, 11.866], [0.127, 3.354, 7.836], [2.145, 3.326, 13.454], [7.943, 5.652, 6.253], [7.91, 9.407, 5.433], [10.129, 10.298, 9.304], [6.96, 10.434, 7.613], [0.345, 8.128, 12.906], [5.672, 6.67, 7.896], [6.789, 10.482, 5.992], [5.194, 10.15, 5.752], [2.051, 10.513, 9.589], [2.001, 10.147, 12.532], [5.534, 3.272, 6.658], [6.051, 6.942, 12.705], [0.074, 8.82, 5.956], [6.182, 8.06, 8.592], [6.534, 6.389, 6.565], [7.602, 4.289, 5.38], [2.514, 9.981, 6.05], [3.943, 3.288, 6.302], [4.434, 10.27, 10.528], [9.007, 8.393, 6.159], [4.325, 1.501, 14.233], [3.984, 0.674, 7.907], [2.973, 6.073, 6.471], [8.116, 2.613, 7.283], [3.692, 1.853, 5.548], [2.897, 4.648, 13.924], [1.882, 4.198, 9.584], [9.042, 3.619, 8.131], [3.614, 4.779, 5.648], [7.008, 1.477, 5.348], [6.363, 6.068, 11.344], [8.846, 6.849, 5.606], [0.112, 10.283, 14.496], [10.348, 5.914, 11.718], [8.65, 8.45, 7.757], [5.913, 5.393, 8.864], [3.542, 0.586, 9.469], [8.288, 1.453, 10.746], [8.128, 3.058, 10.954], [3.02, 3.526, 10.505], [5.78, 4.898, 10.407], [5.503, 8.414, 12.379], [4.233, 4.573, 10.755], [7.038, 2.917, 6.117], [7.82, 9.56, 10.048], [1.665, 5.462, 7.222], [4.681, 1.213, 12.67], [0.523, 6.506, 22.27], [0.878, 4.433, 16.803], [2.536, 4.716, 18.151], [8.163, 8.247, 20.262], [5.442, 1.252, 20.457], [3.998, 4.734, 16.727], [8.207, 2.995, 22.216], [3.8, 7.885, 16.412], [0.517, 3.006, 22.275], [5.349, 10.057, 16.803], [2.587, 8.333, 18.207], [10.531, 6.27, 16.486], [5.265, 6.492, 16.982], [0.516, 10.008, 22.277], [6.915, 4.746, 21.843], [7.998, 8.241, 18.07], [9.268, 9.986, 18.497], [4.539, 10.423, 14.71], [6.301, 5.121, 15.828], [6.744, 6.425, 18.336], [8.163, 4.744, 20.258], [8.207, 9.992, 22.222], [5.442, 4.751, 20.453], [1.665, 8.257, 21.848], [0.192, 1.254, 20.459], [2.589, 1.231, 18.191], [2.913, 8.263, 20.261], [4.041, 3.01, 18.619], [9.295, 1.346, 16.683], [8.163, 1.243, 20.263], [5.442, 8.254, 20.455], [9.285, 3.079, 18.603], [5.199, 2.925, 16.885], [0.19, 8.256, 20.461], [4.327, 3.002, 20.742], [6.913, 8.247, 21.846], [6.781, 3.158, 18.122], [1.516, 6.625, 17.951], [1.663, 1.256, 21.851], [8.212, 6.491, 22.216], [9.578, 3.001, 20.745], [8.806, 5.11, 16.493], [5.766, 3.0, 22.27], [2.958, 10.008, 22.221], [3.995, 1.278, 16.775], [1.556, 2.939, 18.637], [7.965, 4.803, 18.248], [10.515, 10.121, 16.733], [4.03, 9.765, 12.532], [1.232, 1.378, 16.629], [9.494, 8.199, 16.589], [7.89, 1.242, 18.093], [2.914, 4.754, 20.257], [2.963, 6.506, 22.212], [2.961, 3.009, 22.219], [9.58, 6.5, 20.744], [3.192, 8.177, 13.868], [6.396, 8.213, 16.569], [4.069, 9.856, 18.462], [9.576, 10.003, 20.748], [6.912, 1.246, 21.848], [6.801, 9.959, 18.308], [5.77, 6.5, 22.267], [4.33, 6.503, 20.739], [9.326, 6.479, 18.598], [0.192, 4.751, 20.459], [4.01, 6.557, 18.63], [1.405, 9.994, 18.434], [1.668, 4.754, 21.846], [4.326, 10.004, 20.746], [5.765, 9.999, 22.274], [2.913, 1.26, 20.264], [2.735, 2.011, 14.232], [10.644, 2.785, 17.331], [9.196, 7.247, 13.203], [0.562, 3.31, 13.76], [5.149, 2.744, 14.829], [3.154, 6.321, 13.234], [4.761, 4.566, 14.579], [5.403, 1.651, 11.039], [10.004, 4.6, 12.972], [0.883, 1.52, 14.733], [4.94, 6.1, 13.526], [8.572, 3.646, 12.363], [1.78, 9.098, 16.229], [1.588, 6.723, 15.202], [9.603, 5.776, 14.361], [7.827, 5.655, 14.947]]}, "run_times": ["melt and quench of 2 cells with the learned potential PET-MAD, 64 runs (160 atoms): 3,092 to 6,317 s each on 4 vCPUs (AMD EPYC, Intel Xeon).", "r²SCAN relaxation, 128 runs (160 atoms): 94 to 675 s each on 16 vCPUs (AMD EPYC, Intel Xeon).", "HSE06 single point, 4 runs (160 atoms): 408 to 799 s each on 16 vCPUs (AMD EPYC, Intel Xeon)."]}